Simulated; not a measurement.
{"formula": "La5BiSe4", "space_group": "Immm", "property": "electric field gradients and quadrupole couplings", "method": {"name": "r²SCAN+rVV10", "program": "dft", "known_error": "In our tests on 74 crystals, 83 quadrupole couplings of various elements lay typically 10% from the measured ones, and within 25% four times in five, though small ones can be far off."}, "notes": ["The gradients are for atoms at rest. Vzz is the tensor's principal value of largest size. A coupling is the size of eQVzz/h, for the isotope's tabulated quadrupole moment Q (Stone, IAEA, INDC(NDS)-0833, 2021, and for Bi arXiv:2503.19488). A site's number counts its element's sites in the structure's order. The gradients are calculated with harder PAW data than usual, which can change the gradients at elements other than Bi by about a tenth.", "Spin–orbit coupling is left out, which can move the gradients at and beside Bi. In our tests it moved some heavy elements' by next to nothing, and Bi's in Bi₂Se₃ by over half."], "structure": {"cell": {"a": 4.38, "b": 6.214, "c": 21.866}, "sites": [["La", "2a", 0, 0, 0], ["La", "4i", 0, 0, 0.1996], ["La", "4i", 0, 0, 0.3918], ["Bi", "2d", 0.5, 0, 0.5], ["Se", "4j", 0.5, 0, 0.1005], ["Se", "4j", 0.5, 0, 0.2962]], "relaxed_in": "r²SCAN+rVV10", "starting_structure": "a calculated one from the Alexandria database"}, "values": {"sites": {"La1": {"Vzz_1e21_V_per_m2": -8.66, "asymmetry": 0.08, "isotope": "139La", "quadrupole_coupling_size_MHz": 43.2, "highest_NQR_line_MHz": 9.24}, "La2": {"Vzz_1e21_V_per_m2": 2.68, "asymmetry": 0.51, "isotope": "139La", "quadrupole_coupling_size_MHz": 13.3, "highest_NQR_line_MHz": 2.78}, "La3": {"Vzz_1e21_V_per_m2": 3.69, "asymmetry": 0.13, "isotope": "139La", "quadrupole_coupling_size_MHz": 18.4, "highest_NQR_line_MHz": 3.93}, "Bi": {"Vzz_1e21_V_per_m2": -6.01, "asymmetry": 0.21, "Vzz_axis": "along b (towards a neighbouring La)", "isotope": "209Bi", "quadrupole_coupling_size_MHz": 61.3, "highest_NQR_line_MHz": 10.2}, "Se1": {"Vzz_1e21_V_per_m2": -0.3, "asymmetry": 0.33}, "Se2": {"Vzz_1e21_V_per_m2": 2.15, "asymmetry": 0.28}}}, "ground_state": {"method": "r²SCAN+rVV10", "program": "dft", "energy_above_hull_meV_per_atom": 28, "magnetic_order": "none"}, "notes_on_the_results": {"notes": ["By Löwdin's projections, Bi's p orbital along the axis of Vzz holds 1.27 electrons, and the two across it 1.27 each on average. These counts move charge from anions to cations, so they compare only between sites with like neighbours, and to about 0.03 electron. In our tests an imbalance of under 0.2 electron followed the gradient poorly.", "At La1, La2, La3, Se1 and Se2, a coarser mesh of k-points may change the gradient by up to a quarter, or by 0.04 × 10²¹ V/m² where it is small."]}, "run_times": {"this_property": ["r²SCAN+rVV10 single point with electric field gradients, 2 runs (10 atoms, 800 eV cutoff): 72 s (675 k-points) and 2.1 min (1,620 k-points) on 16 vCPUs (AMD EPYC).", "r²SCAN+rVV10 single point (10 atoms, 336 k-points): 20 s on 16 vCPUs (AMD EPYC).", "Together these used 58 vCPU-minutes."]}}